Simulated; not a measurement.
{"formula": "Y6MnTe2", "space_group": "P-62m", "property": "magnetocrystalline anisotropy and orbital moments", "method": {"name": "r²SCAN with spin–orbit coupling, in the projected form, by second variation, summed by tetrahedra", "program": "dft", "known_error": "On 20 ferromagnetic metals in our tests, given their measured structures and orders, it had the measured easy direction for 16 and the anisotropy constant within a factor of two for 10, but another order can reverse its sign. r²SCAN has no unique form for spins that can tilt. On 60 random magnets with small cells, in the DFT code but with smearing, older PAW data and coarser k-meshes, the spin–orbit part in its multicollinear form, which we trust less, differed from the projected form's by a median of 21%, and had the other sign for 6. In the projected form, second variation came within 10% of self-consistent runs for 56 of the 58 of those that had both."}, "notes": ["The anisotropy is for 0 K, and includes the dipolar energy. We haven't tested the orbital moments against measurements.", "An element's sites are numbered as they come in the structure.", "The remaining notes are on the crystal's structure and ground state.", "r²SCAN+rVV10 can give a metal moments that are too large, or that the real one lacks, and can choose the wrong order."], "structure": {"cell": {"a": 8.266, "c": 4.18}, "sites": [["Y", "3f", 0.3978, 0, 0], ["Y", "3g", 0.758, 0, 0.5], ["Mn", "1a", 0, 0, 0], ["Te", "2d", "1/3", "2/3", 0.5]], "relaxed_in": "r²SCAN+rVV10", "starting_structure": "a calculated one, made by putting other elements into a structure from the Materials Project or the Crystallography Open Database and relaxing it with the learned potential PET-OMat"}, "values": {"anisotropy_constant_MJ_per_m3": -0.16, "anisotropy_energy_meV_per_magnetic_atom": -0.24, "easy_plane_at_right_angles_to": "c", "direction_is_clear_of_the_k_point_error": true, "orbital_moments_μB": {"spins along c": {"Y1": -0.006, "Y2": -0.009, "Mn": 0.004}, "spins along a": {"Y1": -0.006, "Y2": -0.01, "Mn": 0.002}}}, "ground_state": {"method": "r²SCAN+rVV10", "program": "dft", "energy_above_hull_meV_per_atom": 5, "magnetic_order": "ferrimagnetic"}, "notes_on_the_results": {"notes": ["Spin–orbit coupling is added to the collinear state by second variation. In r²SCAN the spin moments within atomic spheres are Y1 −0.18, Y2 −0.24, Mn 3.62 μB.", "The spins lie in the plane at right angles to c. Along c they cost 0.243 meV per magnetic atom more, so K = −0.157 MJ/m³, to within about 0.029 from the k-points and how they are summed.", "In meV per magnetic atom, the energy along a less that along c is made of −0.159 from spin–orbit coupling in second variation with smearing, −0.089 from removing the smearing and +0.006 from the dipolar fields between the atoms (without a sample's shape). Half the change in each element's spin–orbit energy is Y −0.095, Mn −0.034, Te −0.023. That splits what two elements cause together equally between them, and would add up to the first part if second order were exact. The shares leave out what removing the smearing adds, so they are at best a rough guide to which element causes the anisotropy.", "Orbital moments are means over a site's atoms, projected on orthogonalised (Löwdin) atomic orbitals, in second variation, and positive where parallel to the atom's spin.", "The dipolar part is summed over the spin density of the run without spin–orbit coupling. It leaves out each atom's field on itself, taking an atom to be all the points that lie nearest to it. With touching spheres as the atoms, it would be +0.000 meV per magnetic atom, in place of +0.006.", "In its projected form, r²SCAN sees the spin density only along the direction that is being tested, so a tilt of the spins away from that direction has no exchange field.", "The finest k-mesh has 1,800 points. The directions' energies are summed on it by tetrahedra, which have no smearing but converge more slowly with the k-mesh. The density, the spin and orbital moments and the elements' shares have a Gaussian smearing of 0.1 eV. The PAW data and the cutoff, of 528 eV, are the defaults of the DFT code."]}, "run_times": {"this_property": ["r²SCAN single point (9 atoms, 225 k-points, spin-polarised): 70 s on 4 vCPUs (Intel Xeon).", "NumPy and SciPy, dipolar sum over the spin density: 12 s on 4 vCPUs (Intel Xeon).", "r²SCAN single point with force-theorem magnetic anisotropy, continued from the converged state (9 atoms, 225 k-points, 1,800-point k-mesh for the non-self-consistent bands, spin-polarised): 12 min on 4 vCPUs (Intel Xeon).", "Together these used 54 vCPU-minutes."]}}